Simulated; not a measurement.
{"formula": "Sr2Ir3CuSb4", "space_group": "P-4m2", "property": "electric field gradients and quadrupole couplings", "method": {"name": "r²SCAN", "program": "dft", "known_error": "These runs use's own PAW data, which differ from the ground state's."}, "notes": ["The gradients are for atoms at rest. Vzz is the tensor's principal value of largest size. A coupling is the size of eQVzz/h, for the isotope's tabulated quadrupole moment Q (Stone, IAEA, INDC(NDS)-0833, 2021). A site's number counts its element's sites in the structure's order.", "Spin–orbit coupling is left out, which can move the gradients at and beside Ir and Sb. In our tests it moved some heavy elements' by next to nothing, and Bi's in Bi₂Se₃ by over half."], "caution": "Some of these results are doubtful; see the notes after them.", "values": {"sites": {"Sr": {"Vzz_1e21_V_per_m2": -1.69, "asymmetry": 0.52, "isotope": "87Sr", "quadrupole_coupling_size_MHz": 12.5, "highest_NQR_line_MHz": 2.04}, "Ir1": {"Vzz_1e21_V_per_m2": 1.77, "asymmetry": 0.0, "Vzz_axis": "along c", "isotope": "191Ir", "quadrupole_coupling_size_MHz": 34.8, "highest_NQR_line_MHz": 17.4}, "Ir2": {"Vzz_1e21_V_per_m2": -6.37, "asymmetry": 0.25, "Vzz_axis": "along c (towards a neighbouring Sb)", "isotope": "191Ir", "quadrupole_coupling_size_MHz": 126, "highest_NQR_line_MHz": 63.5}, "Cu": {"Vzz_1e21_V_per_m2": 0.59, "asymmetry": 0.0, "isotope": "63Cu", "quadrupole_coupling_size_MHz": 3.12, "highest_NQR_line_MHz": 1.56}, "Sb1": {"Vzz_1e21_V_per_m2": -13.1, "asymmetry": 0.0, "isotope": "121Sb", "quadrupole_coupling_size_MHz": 173, "highest_NQR_line_MHz": 51.8}, "Sb2": {"Vzz_1e21_V_per_m2": -12.7, "asymmetry": 0.0, "isotope": "121Sb", "quadrupole_coupling_size_MHz": 166, "highest_NQR_line_MHz": 49.9}, "Sb3": {"Vzz_1e21_V_per_m2": -1.46, "asymmetry": 0.68, "isotope": "121Sb", "quadrupole_coupling_size_MHz": 19.2, "highest_NQR_line_MHz": 5.35}}}, "structure": {"cell": {"a": 4.634, "c": 10.397}, "sites": [["Sr", "2g", 0, 0.5, 0.2465], ["Ir", "1a", 0, 0, 0], ["Ir", "2g", 0, 0.5, 0.6197], ["Cu", "1b", 0.5, 0.5, 0], ["Sb", "1c", 0.5, 0.5, 0.5], ["Sb", "1d", 0, 0, 0.5], ["Sb", "2g", 0, 0.5, 0.8727]], "relaxed_in": "r²SCAN", "starting_structure": "a calculated one from the Alexandria database"}, "ground_state": {"method": "r²SCAN", "program": "dft", "energy_above_hull_meV_per_atom": 62, "magnetic_order": "none"}, "notes_on_the_results": {"notes": ["By Löwdin's projections in the DFT code, Ir1's d orbitals hold 8.32 electrons, and dxy + dx²−y² − (dxz + dyz)/2 − dz² is −0.06, with z along the axis of Vzz; Ir2's d orbitals hold 8.26 electrons, and dxy + dx²−y² − (dxz + dyz)/2 − dz² is −0.15, with z along the axis of Vzz. These counts move charge from anions to cations, so they compare only between sites with like neighbours, and to about 0.03 electron. A positive imbalance makes Vzz more positive, but uneven p orbitals, which aren't counted, often outweigh it.", "The gradient at Ir1 and Ir2 is less sure than the known error says.", "At Sr, Cu, Sb1, Sb2 and Sb3, a coarser mesh of k-points may change the gradient by up to a quarter, or by 0.04 × 10²¹ V/m² where it is small."]}, "run_times": {"this_property": ["r²SCAN single point with electric field gradients (10 atoms, 1,800 k-points): 1.9 min on 4 vCPUs (Intel Xeon).", "r²SCAN single point with electric field gradients on a coarser k-mesh as a check (10 atoms, 800 k-points): 1.8 min on 4 vCPUs (Intel Xeon).", "r²SCAN single point (10 atoms, 384 k-points): 40 s on 4 vCPUs (AMD EPYC).", "Together these used 17 vCPU-minutes."]}}